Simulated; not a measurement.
{"formula": "Sr2Cu3AuAl4", "space_group": "P-4m2", "property": "relaxed structure and formation energy", "method": {"name": "r²SCAN", "program": "dft", "known_error": "On alloys and other crystals with few anions or none in our tests, it missed measured formation enthalpies by 0.05 eV per atom and volumes by 1.5% on average. Its competing phases and elements may have used any of our builds. Put on one zero, their energies agreed within 0.13 meV per atom in nine of ten, but about one magnetic run in fifty ended in another state."}, "notes": ["A learned potential took the relaxation's first steps, and DFT finished it. No distortion of lower symmetry was looked for, except any that an order of spins or orbitals brings, so the crystal may be unstable against one.", "The values with spin–orbit coupling rest on a further run, with no atom moved. All the others leave it out.", "The hull is built from a list of measured and predicted phases of these elements, in the same method. Most of those were relaxed by a learned potential and then loosely by DFT, which in a few left the potential's cell as it was.", "In our tests the cohesive energies of 22 transition metals missed by 0.4 eV per atom on average, and a compound carries its elements' errors in proportion.", "The states at the Fermi level are averaged over about 0.1 eV.", "A label such as Cu1 counts that element's sites, in the structure's order.", "The formation energy is relative to fcc Sr (ferromagnetic in r²SCAN, unlike the real metal; the moments lower that metal by about 8 meV per Sr atom), fcc Cu, fcc Au and fcc Al.", "Our list of phases has no other structure of this formula, so none was compared."], "structure": {"cell": {"a": 4.339, "c": 10.471}, "sites": [["Sr", "2g", 0, 0.5, 0.2509], ["Cu", "1a", 0, 0, 0], ["Cu", "2g", 0, 0.5, 0.6269], ["Au", "1b", 0.5, 0.5, 0], ["Al", "1c", 0.5, 0.5, 0.5], ["Al", "1d", 0, 0, 0.5], ["Al", "2g", 0, 0.5, 0.8739]], "relaxed_in": "r²SCAN", "before_relaxation": {"source": "a calculated one from the Alexandria database", "space_group": "P-4m2", "cell": {"a": 4.328, "c": 10.711}, "sites": [["Sr", "2g", 0, 0.5, 0.2531], ["Cu", "1a", 0, 0, 0], ["Cu", "2g", 0, 0.5, 0.6285], ["Au", "1b", 0.5, 0.5, 0], ["Al", "1c", 0.5, 0.5, 0.5], ["Al", "1d", 0, 0, 0.5], ["Al", "2g", 0, 0.5, 0.8703]]}}, "values": {"formation_energy_eV_per_atom": -0.334, "energy_above_hull_meV_per_atom": 108, "cohesive_energy_eV_per_atom": 3.64, "band_gap_eV": 0.0, "states_at_fermi_level_per_eV_per_atom": 0.45, "unenhanced_sommerfeld_coefficient_mJ_per_K2_per_mol_of_atoms": 1.07, "density_g_per_cm3": 5.65, "volume_Å3_per_atom": 19.71, "magnetic_order": "none", "formation_energy_with_spin_orbit_eV_per_atom": -0.342, "band_gap_with_spin_orbit_eV": 0.0, "states_at_fermi_level_with_spin_orbit_per_eV_per_atom": 0.45, "dimensions_of_bonding": 3, "is_polar": false, "nearest_neighbours_Å": {"Au–Al": 2.54, "Cu–Al": 2.54, "Sr–Cu": 3.32}, "neighbours": {"Sr": "6 Cu (4 at 3.32 and 2 at 3.41 Å), 8 Al (4 at 3.33 and 4 at 3.39 Å) and 2 Au at 3.41 Å", "Cu1": "4 Al at 2.54 Å, 4 Au at 3.07 Å and 4 Sr at 3.41 Å [distorted cuboctahedron]", "Cu2": "5 Al (4 at 2.54 and 1 at 2.59 Å) and 4 Sr at 3.32 Å", "Au": "4 Al at 2.54 Å, 4 Cu at 3.07 Å and 4 Sr at 3.41 Å [distorted cuboctahedron]", "Al1 and Al2": "4 Cu at 2.54 Å, 4 Al at 3.07 Å and 4 Sr at 3.39 Å [distorted cuboctahedron]", "Al3": "3 Cu (2 at 2.54 and 1 at 2.59 Å), 2 Au at 2.54 Å and 4 Sr at 3.33 Å"}, "lowest_mixture_of_other_formulas": [{"formula": "SrCu2Al3", "space_group": "Cmcm", "share_of_atoms": 0.393, "formation_energy_eV_per_atom": -0.341, "structure_is_from": "OQMD"}, {"formula": "SrCu7Al6", "space_group": "Cmcm", "share_of_atoms": 0.338, "formation_energy_eV_per_atom": -0.351, "structure_is_by_analogy": true}, {"formula": "SrAuAl", "space_group": "P2_13", "share_of_atoms": 0.176, "formation_energy_eV_per_atom": -0.682, "structure_is_from": "Alexandria"}, {"formula": "Sr5Au4", "space_group": "Pnma", "share_of_atoms": 0.093, "formation_energy_eV_per_atom": -0.751, "structure_is_by_analogy": true}], "energy_above_that_mixture_meV_per_atom": 108}, "notes_on_the_results": {"notes": ["No lower state came from starting with parallel spins."]}, "run_times": {"relaxation_and_ground_state": ["The learned potential PET-MAD, first guess at the structure, which DFT may not use (10 atoms): 10 s on 4 vCPUs (AMD EPYC).", "r²SCAN single point, 5 runs (10 atoms): from 14 s (192 k-points, light settings) to 28 s (432 k-points) on 4 vCPUs (Intel Xeon), summing to 2.0 min.", "r²SCAN relaxation (10 atoms, 196 k-points, 5 steps): 8 s on 16 vCPUs (AMD EPYC).", "r²SCAN single point with band energies (10 atoms, 256 k-points, bands at 115 k-points): 11 s on 16 vCPUs (AMD EPYC).", "r²SCAN single point with density of states (10 atoms, 147 k-points, 1,176-point k-mesh for the density of states): 8 s on 16 vCPUs (AMD EPYC).", "r²SCAN+SOC single point with density of states (10 atoms, 147 k-points, 1,176-point k-mesh for the density of states): 34 s on 16 vCPUs (AMD EPYC).", "Together these used 25 vCPU-minutes."]}}